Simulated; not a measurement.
{"formula": "HfTi2Ni3PdAs4", "space_group": "Pm", "property": "Bader charges", "method": {"name": "r²SCAN, with Bader's analysis of the density", "program": "our DFT code", "known_error": "In our tests on over 100 crystals, our DFT code's and VASP's mean charges of an element differed by 0.01 e in the median, and by about 0.3 e at most, in perchlorates, where our DFT code's match a calculation with all the electrons."}, "notes": ["Sites are numbered by element in the order of the structure's list, and are given only where an element's atoms differ by 0.05 e or more.", "A Bader charge is not an oxidation state: in a salt it's usually smaller, and in an alloy it also counts how the atoms share the space.", "Our own script averages the atoms' charges, and gives any maximum of the density on a bond between two like atoms of a non-metal or metalloid to those atoms.", "Electrons between the atoms, as in an electride, count as an atom's unless the density has a maximum there.", "The values leave out spin–orbit coupling."], "structure": {"cell": {"a": 6.222, "b": 3.739, "c": 7.304, "beta": 90.93}, "sites": [["Hf", "1a", 0, 0, 0], ["Ti", "1b", 0.0705, 0.5, 0.3685], ["Ti", "1b", 0.5667, 0.5, 0.4953], ["Ni", "1a", 0.3992, 0, 0.2407], ["Ni", "1a", 0.8906, 0, 0.6249], ["Ni", "1b", 0.6876, 0.5, 0.1239], ["Pd", "1b", 0.1672, 0.5, 0.7464], ["As", "1a", 0.2903, 0, 0.5475], ["As", "1a", 0.7772, 0, 0.3154], ["As", "1b", 0.3087, 0.5, 0.0705], ["As", "1b", 0.7507, 0.5, 0.8025]], "relaxed_in": "r²SCAN", "starting_structure": "a calculated one from the Open Quantum Materials Database"}, "values": {"mean_charges_e": {"Hf": 1.73, "Ti": 1.42, "Ni": -0.16, "Pd": -0.48, "As": -0.91}, "charges_of_unlike_sites_e": {"As1": -0.9, "As2": -1.18, "As3": -0.85, "As4": -0.7}, "mean_basin_volumes_Å3": {"Hf": 13.3, "Ti": 10.2, "Ni": 12.8, "Pd": 17.7, "As": 20.0}}, "ground_state": {"method": "r²SCAN", "program": "our DFT code", "energy_above_hull_meV_per_atom": 15, "magnetic_order": "none"}, "run_times": {"this_property": ["Our DFT code, r²SCAN single point with Bader charges (11 atoms, 512 k-points): 46 s on 16 vCPUs (AMD EPYC)."]}}